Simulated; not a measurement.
{"film": "organosilicate glass (SiCOH) with two methyl groups to three Si", "guest": "Tl", "charge": "+1", "method": "Plane-wave PAW DFT in our DFT code, at Γ, in fixed periodic cells with one added atom of the guest. Many starts were proposed by a learned potential, and r²SCAN found every structure here, with a cutoff of 330 eV, coarse grids and a held total spin. Energies are single points at those structures, with a free spin and the program's search for lower electronic states, in r²SCAN, r²SCAN+rVV10 and PBEsol at 570 eV, and in HSE06 and DD-PBE0 at 510 eV. (The cutoffs are smooth, and the program's warnings quote their upper ends, 10% higher.) Another method may prefer another site, spin or path than r²SCAN's. DD-PBE0 is PBE0 with 1/ε∞ of exact exchange, here 0.48. A full shell with a wide gap was tested for a magnetic state only in r²SCAN. There is no spin–orbit coupling, and no thermal or zero-point term. A cell's highest filled and lowest empty Kohn–Sham levels are given where they lie at the guest, shifted for its images, which can put them outside the gap.", "cells": "The film is modelled by 5 periodic cells, with no surface, which were chosen from 12 for a low energy and a wide gap. Each was built from chosen groups, with no dangling bond, by Wooten, Winer and Weaire's bond switching on our own rough springs, at a chosen 1.45 g/cm³, so its chemistry is assumed, and a deposited film has more defects. The learned potential PET-MAD-S 1.6 then relaxed each, with or without a brief anneal, and kept whichever of 50 or more local disturbances lowered it, and r²SCAN+rVV10 relaxed it to zero stress. This record uses 4 of them.", "check_against_measurements": "This film and charge haven't been checked. In the method's main check, which it missed, singly charged ions' barriers in SiO₂ and As₂Se₃ were about a quarter too low. Six looser comparisons were from 56% too low to 31% too high, and four disputed or doubtful measurements were missed by factors of 2 to 9.", "known_errors": "Cells' barriers scatter by a median 21% of their mean. A missed chain leaves a barrier too high, and a missed site too low. Searched twice as hard from another seed, 11 barriers under 2.8 eV moved by a mean of 7% (37% at worst). Higher ones are usually too high: 11 moved by a mean of 12% (39% at worst), mostly downwards. The RPA, at r²SCAN's structures, differed from 113 full shells' barriers by a mean of 4%, and VASP's r²SCAN from 14 barriers by 1%. In cells four times as large, 9 barriers at charge +1 moved by a mean of 1.4%, and 3 other saddles weren't found again. Real films have rarer and deeper traps, and other defects, than a few small cells do.", "film_alone": {"atoms_in_a_cell": {"Si": 27, "C": 18, "O": 45, "H": 54}, "density_g_per_cm3": 1.6, "r²SCAN_permittivity_at_Γ_as_a_median_of_three_cells": {"static": 3.08, "optical": 2.09}, "gap_at_Γ_eV": {"r²SCAN": 6.3, "r²SCAN+rVV10": 6.16, "PBEsol": 5.66, "HSE06": 7.13, "DD-PBE0": 9.95}}, "definitions": "A cell's barrier is the highest top on the lowest chain of hops found that takes the guest from its lowest site to a site at least 10 Å away, and counts from the lowest site. The search, in r²SCAN, pulled the guest from the low sites in many directions, ran elastic bands between some of them, converged the saddles that mattered, and relaxed to both sides of each. The other methods were run only at the first site and r²SCAN's one or two highest tops, so they can miss their own highest. It's that atom's own barrier, with no field and no other defect. The charge is the whole cell's, and the barrier has no correction for its images. The film's strain energy is that of its atoms as they stand, with the guest taken away, over the untouched film. Its lasting change compares the last site with the first, each emptied and relaxed. Two of the film's atoms count as bonded up to 0.33 Å over their covalent radii's sum, unless both are Si, Ge, B or P and they share two or more N, O or C neighbours. A bond is listed as broken or made only if their distance also changes by over 0.5 Å, and a metal's contacts with metals, Si or Ge aren't listed.", "this_charge's_mean_energy_over_the_stablest_at_mid-gap_eV": {"r²SCAN": 0.0, "HSE06": 0.0}, "mean_barrier_eV": {"r²SCAN": 0.82, "r²SCAN+rVV10": 0.86, "PBEsol": 0.74, "HSE06": 0.78, "DD-PBE0": 0.81}, "methods_spread_percent_of_r²SCAN's": 15, "methods_agree_on_the_cells'_order": true, "rates": {"about": "log₁₀ of the rate a second of such a move, from each method's mean barrier, with an assumed prefactor of 10¹³ a second, no field, and the film and the charge unchanged. An error of 0.2 eV is 1.5 powers of ten at 400 °C.", "100 °C": {"r²SCAN": 1.9, "r²SCAN+rVV10": 1.4, "PBEsol": 3.0, "HSE06": 2.5, "DD-PBE0": 2.1, "r²SCAN's_slowest_and_fastest_cells": [0.0, 3.4]}, "400 °C": {"r²SCAN": 6.9, "r²SCAN+rVV10": 6.6, "PBEsol": 7.5, "HSE06": 7.2, "DD-PBE0": 6.9, "r²SCAN's_slowest_and_fastest_cells": [5.8, 7.7]}}, "by_cell": {"cell 1": {"search": "177 pulls and 9 bands met 64 sites and 18 converged saddles, in 7,490 force calls, of which the last 4,052 gained little or nothing.", "barrier_eV": {"r²SCAN": 0.96, "r²SCAN+rVV10": 1.02, "PBEsol": 0.77, "HSE06": 0.86, "DD-PBE0": 0.89}, "r²SCAN": {"lowest_site": {"film's_bonds_changed": "none", "neighbours_Å": "none (the nearest is H at 2.69)", "guest's_Bader_charge_e": 0.86, "cell's_moment_μB": 0, "film's_strain_energy_eV": 0.35, "atoms_within_3.6_Å_of_the_guest_xyz": "H -0.07 1.63 2.14; O -1.58 -1.31 -1.83; H 2.67 0.13 1.27; O 0.94 -1.54 -2.36; O 2.55 0.27 -1.48; O -2.21 2.01 -0.61; O 0.15 3.02 -0.70; O 0.17 -1.80 2.69; H 1.71 0.49 2.72; C 2.43 -0.20 2.28; O -3.35 -0.30 -0.24; O 1.88 -2.71 0.93; H -1.78 1.42 2.58; Si 1.76 -1.93 2.37; C -0.87 1.99 2.80; Si -0.54 -1.82 -3.00"}, "highest_top": {"distance_from_the_lowest_site_Å": 3.8, "film's_bonds_changed_since_then": "none", "neighbours_Å": "O 2.69", "guest's_Bader_charge_e": 0.84, "cell's_moment_μB": 0, "lowest_empty_level": {"over_the_film's_valence_edge_eV": 4.63, "share_on_the_guest": 0.51}, "film's_strain_energy_eV": 1.01, "atoms_within_3.6_Å_of_the_guest_xyz": "H 1.98 1.45 -0.92; O -0.96 -2.35 0.89; H 0.93 1.08 -2.32; O 1.26 -2.39 -0.50; O -0.38 0.76 2.74; O -2.28 1.45 1.14; C 1.46 1.86 -1.79; O -0.61 2.97 -0.11; Si -1.98 0.71 2.54; Si 0.09 -3.36 0.13; O 2.09 0.10 2.72; Si -2.52 -2.05 1.34; H 3.51 -0.12 -0.47; O -2.44 -0.84 2.44; Si 0.48 3.33 -1.26"}, "hops": [{"top_eV": 0.59, "neighbours_at_the_top_Å": "O 2.70", "next_site_eV": 0.39, "neighbours_there_Å": "none (the nearest is H at 2.76)", "guest_moves_Å": 3.3, "film's_largest_move_Å": 2.8, "lesser_sites_passed": 4}, {"top_eV": 0.96, "neighbours_at_the_top_Å": "O 2.69", "next_site_eV": 0.46, "neighbours_there_Å": "none (the nearest is H at 2.58)", "guest_moves_Å": 3.6, "film's_largest_move_Å": 4.1, "lesser_sites_passed": 3}, {"top_eV": 0.7, "neighbours_at_the_top_Å": "none (the nearest is H at 2.64)", "next_site_eV": 0.39, "neighbours_there_Å": "none (the nearest is H at 2.70)", "guest_moves_Å": 3.0, "film's_largest_move_Å": 1.3}, {"top_eV": 0.83, "neighbours_at_the_top_Å": "O 2.51", "next_site_eV": 0.64, "neighbours_there_Å": "O 2.61", "guest_moves_Å": 3.0, "film's_largest_move_Å": 0.7}, {"top_eV": 0.77, "neighbours_at_the_top_Å": "none (the nearest is O at 2.75)", "next_site_eV": 0.58, "neighbours_there_Å": "none (the nearest is O at 2.72)", "guest_moves_Å": 5.6, "film's_largest_move_Å": 1.1, "lesser_sites_passed": 2}], "film's_bonds_changed_at_the_end": "none", "lasting_change_in_the_film_eV": 0.0}}, "cell 2": {"search": "71 pulls and 3 bands met 37 sites and 14 converged saddles, in 4,515 force calls, of which the last 3,789 gained little or nothing.", "barrier_eV": {"r²SCAN": 0.86, "r²SCAN+rVV10": 0.89, "PBEsol": 0.8, "HSE06": 0.86, "DD-PBE0": 0.89}, "r²SCAN": {"lowest_site": {"film's_bonds_changed": "none", "neighbours_Å": "none (the nearest is H at 2.76)", "guest's_Bader_charge_e": 0.89, "cell's_moment_μB": 0, "lowest_empty_level": {"over_the_film's_valence_edge_eV": 4.12, "share_on_the_guest": 0.57}, "film's_strain_energy_eV": 0.23, "atoms_within_3.6_Å_of_the_guest_xyz": "H 0.45 2.63 0.70; O -0.39 -0.45 2.81; O 2.46 -1.65 0.55; O -3.00 1.34 0.08; O -1.64 1.70 2.28; O 1.25 0.83 -3.05; O 3.06 -0.39 -1.64; C 1.15 3.03 1.44; O 0.74 -2.68 2.25"}, "highest_top": {"distance_from_the_lowest_site_Å": 6.7, "film's_bonds_changed_since_then": "none", "neighbours_Å": "O 2.61", "guest's_Bader_charge_e": 0.86, "cell's_moment_μB": 0, "lowest_empty_level": {"over_the_film's_valence_edge_eV": 3.3, "share_on_the_guest": 0.57}, "film's_strain_energy_eV": 0.27, "atoms_within_3.6_Å_of_the_guest_xyz": "O 0.75 2.45 -0.47; H -2.79 -0.31 -0.35; H 1.13 -2.54 0.65; H -2.16 1.93 0.48; H 2.69 0.62 1.04; H 1.45 -1.06 -2.67; H -2.66 -1.99 0.26; H -2.11 2.33 -1.26; C -2.00 2.73 -0.25; H 2.46 -2.34 -0.54; H 0.68 -1.35 3.14; C -3.31 -1.11 0.18; Si 2.41 2.47 -0.62; C 3.03 1.66 0.91"}, "hops": [{"top_eV": 0.86, "neighbours_at_the_top_Å": "O 2.61", "next_site_eV": 0.43, "neighbours_there_Å": "none (the nearest is O at 2.76)", "guest_moves_Å": 10.3, "film's_largest_move_Å": 0.7, "lesser_sites_passed": 3}], "film's_bonds_changed_at_the_end": "none", "lasting_change_in_the_film_eV": 0.0}}, "cell 3": {"search": "155 pulls and 9 bands met 56 sites and 21 converged saddles, in 7,969 force calls, of which the last 4,054 gained little or nothing.", "barrier_eV": {"r²SCAN": 0.71, "r²SCAN+rVV10": 0.75, "PBEsol": 0.66, "HSE06": 0.69, "DD-PBE0": 0.73}, "r²SCAN": {"lowest_site": {"film's_bonds_changed": "none", "neighbours_Å": "none (the nearest is O at 2.79)", "guest's_Bader_charge_e": 0.86, "cell's_moment_μB": 0, "lowest_empty_level": {"over_the_film's_valence_edge_eV": 4.67, "share_on_the_guest": 0.5}, "film's_strain_energy_eV": 0.33, "atoms_within_3.6_Å_of_the_guest_xyz": "O 0.16 -1.29 2.47; H 0.29 1.65 -2.27; O -2.56 0.47 -1.41; O 0.66 -2.88 0.54; O 2.20 2.07 0.18; O -1.64 2.36 1.10; O 2.78 0.13 -1.42; H 2.65 -0.65 1.64; H -2.89 -0.63 1.53; O -1.47 0.64 3.01; H -2.74 -1.99 0.40; C -0.50 1.60 -3.02; Si 3.35 0.96 -0.11; O 0.16 3.55 -0.41"}, "highest_top": {"distance_from_the_lowest_site_Å": 2.2, "film's_bonds_changed_since_then": "none", "neighbours_Å": "O 2.63", "guest's_Bader_charge_e": 0.84, "cell's_moment_μB": 0, "lowest_empty_level": {"over_the_film's_valence_edge_eV": 4.26, "share_on_the_guest": 0.51}, "film's_strain_energy_eV": 0.55, "atoms_within_3.6_Å_of_the_guest_xyz": "O 1.49 0.94 -1.96; O -0.69 2.18 -1.61; O -0.11 -0.80 2.71; H 2.08 -1.94 -0.36; O -2.66 1.11 -0.26; O -0.85 -2.64 0.98; O -2.51 -0.74 1.61; H 3.04 -0.58 0.29; Si -1.37 -1.73 2.21; C 2.87 -1.21 -0.59; H -0.50 -0.26 -3.23; Si 2.58 -0.25 -2.14; Si 0.79 2.38 -2.28; Si -3.04 0.78 1.30; H 1.92 1.94 2.04; Si -2.32 2.17 -1.48; O -2.19 1.81 2.19"}, "hops": [{"top_eV": 0.71, "neighbours_at_the_top_Å": "O 2.63", "next_site_eV": 0.3, "neighbours_there_Å": "O 2.70", "guest_moves_Å": 3.8, "film's_largest_move_Å": 1.4, "lesser_sites_passed": 1}, {"top_eV": 0.61, "top_is": "the highest point of a pull or a band, as no saddle converged", "neighbours_at_the_top_Å": "H 2.33", "next_site_eV": 0.5, "neighbours_there_Å": "none (the nearest is H at 2.48)", "guest_moves_Å": 2.4, "film's_largest_move_Å": 2.3}, {"top_eV": 0.61, "neighbours_at_the_top_Å": "O 2.57", "next_site_eV": 0.48, "neighbours_there_Å": "none (the nearest is H at 2.75)", "guest_moves_Å": 2.5, "film's_largest_move_Å": 2.1, "lesser_sites_passed": 1}, {"top_eV": 0.69, "neighbours_at_the_top_Å": "O 2.69", "next_site_eV": 0.14, "neighbours_there_Å": "none (the nearest is O at 2.87)", "guest_moves_Å": 3.6, "film's_largest_move_Å": 3.0}, {"top_eV": 0.66, "neighbours_at_the_top_Å": "none (the nearest is H at 2.63)", "next_site_eV": 0.59, "neighbours_there_Å": "none (the nearest is O at 2.79)", "guest_moves_Å": 6.5, "film's_largest_move_Å": 0.7, "lesser_sites_passed": 1}], "film's_bonds_changed_at_the_end": "none", "lasting_change_in_the_film_eV": 0.06}}, "cell 4": {"search": "156 pulls and 5 bands met 82 sites and 23 converged saddles, in 7,308 force calls, of which the last 3,721 gained little or nothing.", "barrier_eV": {"r²SCAN": 0.74, "r²SCAN+rVV10": 0.79, "PBEsol": 0.73, "HSE06": 0.69, "DD-PBE0": 0.72}, "r²SCAN": {"lowest_site": {"film's_bonds_changed": "none", "neighbours_Å": "none (the nearest is O at 2.82)", "guest's_Bader_charge_e": 0.87, "cell's_moment_μB": 0, "film's_strain_energy_eV": 0.24, "atoms_within_3.6_Å_of_the_guest_xyz": "O 0.26 -0.31 -2.79; O 1.75 1.52 1.63; O -1.36 2.59 0.15; O -1.29 -2.07 -1.69; O -1.13 -2.65 0.82; H -2.98 -0.02 0.62; H 2.96 -1.10 0.35; O 0.59 3.25 -1.39; Si -0.62 -1.67 -3.13"}, "highest_top": {"distance_from_the_lowest_site_Å": 4.0, "film's_bonds_changed_since_then": "none", "neighbours_Å": "O 2.70, O 2.71", "guest's_Bader_charge_e": 0.86, "cell's_moment_μB": 0, "lowest_empty_level": {"over_the_film's_valence_edge_eV": 4.07, "share_on_the_guest": 0.56}, "film's_strain_energy_eV": 0.7, "atoms_within_3.6_Å_of_the_guest_xyz": "O -1.22 -1.56 -1.83; O -2.35 -1.28 0.42; H 0.91 1.80 1.96; H 2.47 1.32 -0.58; H 1.70 0.93 -2.15; O 1.31 -1.59 -2.11; C 2.22 1.70 -1.57; O -1.72 -0.33 2.68; C 0.60 1.40 2.92; H 1.16 0.48 3.12; Si -2.64 -1.80 -1.08; O -0.14 3.31 -0.84; H 3.45 -0.52 -0.05; Si -1.24 1.18 3.08; Si -0.05 -2.18 -2.82; O -2.02 2.15 2.05"}, "hops": [{"top_eV": 0.09, "neighbours_at_the_top_Å": "none (the nearest is O at 2.81)", "next_site_eV": 0.01, "neighbours_there_Å": "none (the nearest is O at 2.83)", "guest_moves_Å": 0.2, "film's_largest_move_Å": 1.8, "lesser_sites_passed": 1}, {"top_eV": 0.74, "neighbours_at_the_top_Å": "O 2.70, O 2.71", "next_site_eV": 0.61, "neighbours_there_Å": "none (the nearest is O at 2.73)", "guest_moves_Å": 5.1, "film's_largest_move_Å": 1.6}, {"top_eV": 0.73, "neighbours_at_the_top_Å": "none (the nearest is H at 2.62)", "next_site_eV": 0.59, "neighbours_there_Å": "none (the nearest is O at 2.72)", "guest_moves_Å": 3.2, "film's_largest_move_Å": 1.5, "lesser_sites_passed": 2}, {"top_eV": 0.74, "neighbours_at_the_top_Å": "O 2.68", "next_site_eV": 0.66, "neighbours_there_Å": "none (the nearest is H at 2.71)", "guest_moves_Å": 2.5, "film's_largest_move_Å": 0.9}], "film's_bonds_changed_at_the_end": "none", "lasting_change_in_the_film_eV": 0.0}}}, "run_times": ["further relaxations at one charge, in r²SCAN at the searches' cutoff, in our DFT code, 4 runs (145 atoms): 581 to 1,858 s each on 8 vCPUs (AMD EPYC 9755, Intel Xeon).", "a stretch of the search for hops, in r²SCAN at the searches' cutoff, in our DFT code, 10 runs (145 atoms): 939 to 7,757 s each on 16 vCPUs (AMD EPYC, Intel Xeon).", "single points in r²SCAN, with the search for lower states, in our DFT code, 13 runs (144 to 145 atoms): 47 to 591 s each on 8 vCPUs (AMD EPYC, AMD EPYC 9755, Intel Xeon).", "single points in r²SCAN, then r²SCAN+rVV10, then PBEsol, with the search for lower states, in our DFT code, 11 runs (145 atoms): 79 to 322 s each on 8 vCPUs (AMD EPYC, Intel Xeon).", "single points in HSE06, then DD-PBE0, with the search for lower states, in our DFT code, 11 runs (145 atoms): 15 to 28 s each on one H100.", "relaxations of the film with the guest taken out, in r²SCAN at the searches' cutoff, in our DFT code, 4 runs (144 atoms): 197 to 1,045 s each on 4 vCPUs (AMD EPYC 9755, Intel Xeon)."]}